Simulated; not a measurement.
{"formula": "MnVO4", "space_group": "Pc", "property": "relaxed structure and formation energy", "method": {"name": "r²SCAN+U (U = 1.7 eV on Mn and 1 eV on V)", "program": "dft", "known_error": "On oxides and halides with a U in our tests, it missed measured formation enthalpies by 0.03 eV per atom and volumes by 1% on average. Its competing phases and elements may have used any of our builds. Put on one zero, their energies agreed within 0.13 meV per atom in nine of ten, but about one magnetic run in fifty ended in another state."}, "notes": ["A learned potential took the relaxation's first steps, and DFT finished it. No distortion of lower symmetry was looked for, except any that an order of spins or orbitals brings, so the crystal may be unstable against one.", "The hull is built from a list of measured and predicted phases of these elements, in the same method. Most of those were relaxed by a learned potential and then loosely by DFT, which in a few left the potential's cell as it was.", "The energies of the metals with a U, and of O₂, F₂ and Cl₂, each have a shift that is fitted to measured formation enthalpies.", "A label such as O1 counts that element's sites, in the structure's order.", "The formation energy is relative to Mn's fitted energy, V's fitted energy and O₂'s fitted energy.", "In our tests on oxides, the gap in r²SCAN with a U missed measured ones by 0.5 eV on average, and was about as often too wide as too narrow.", "r²SCAN+U can choose the wrong magnetic order, or give one to a crystal that really has none.", "With a U, an order of the d orbitals can distort a crystal far more than it really does."], "caution": "Some of these results are doubtful; see the notes after them.", "structure": {"cell": {"a": 4.818, "b": 4.45, "c": 5.654, "beta": 93.32}, "sites": [["Mn", "2a", 0, 0.243, 0], ["V", "2a", 0.4967, 0.2454, 0.6546], ["O", "2a", 0.1894, 0.0238, 0.7176], ["O", "2a", 0.3381, 0.4908, 0.971], ["O", "2a", 0.6563, 0.0019, 0.9714], ["O", "2a", 0.8077, 0.4576, 0.7517]], "relaxed_in": "r²SCAN+U (U = 1.7 eV on Mn and 1 eV on V)", "before_relaxation": {"source": "a calculated one from the Alexandria database", "space_group": "Pnc2", "cell": {"a": 5.033, "b": 4.498, "c": 5.543}, "sites": [["Mn", "2a", 0, 0, 0], ["V", "2b", 0.5, 0, 0.3316], ["O", "4c", 0.1797, 0.2179, 0.2637], ["O", "4c", 0.3583, 0.7429, 0.5272]]}}, "values": {"formation_energy_eV_per_atom": -2.165, "energy_above_hull_meV_per_atom": 43, "band_gap_eV": 0.58, "gap_is_direct": false, "least_direct_gap_eV": 0.71, "density_g_per_cm3": 4.66, "volume_Å3_per_atom": 10.09, "magnetic_order": "ferromagnetic", "kind_of_order_is_decided_in_this_method": true, "net_moment_μB_per_formula_unit": 4.0, "dimensions_of_bonding": 3, "is_polar": true, "nearest_neighbours_Å": {"V–O": 1.72, "Mn–O": 1.89}, "neighbours": {"Mn": "6 O at 1.89 to 2.19 Å [MnO₆ octahedron, uneven bonds, angles 79 to 99°]", "V": "6 O (4 at 1.72 to 1.83 and 2 at 2.19 to 2.27 Å) [VO₆ octahedron, uneven bonds, angles 73 to 106°; 2 more O at 3.05 to 3.09 Å]", "O1": "1 V at 1.83 Å and 2 Mn at 1.90 and 2.12 Å", "O2": "2 V at 1.72 and 2.27 Å and 1 Mn at 1.98 Å", "O3": "2 V at 1.72 and 2.19 Å and 1 Mn at 1.97 Å", "O4": "1 V at 1.83 Å and 2 Mn at 1.89 and 2.19 Å"}, "shortest_distances_of_other_pairs_Å": {"Mn–V": 3.02, "Mn–Mn": 3.56, "V–V": 3.57}, "lowest_mixture_of_other_formulas": [{"formula": "MnV2O6", "space_group": "C2/m", "share_of_atoms": 0.75, "formation_energy_eV_per_atom": -2.333, "structure_is_from": "the Materials Project"}, {"formula": "MnO2", "space_group": "P4_2/mnm", "share_of_atoms": 0.25, "formation_energy_eV_per_atom": -1.836, "structure_is_from": "the Materials Project"}], "energy_above_that_mixture_meV_per_atom": 43}, "notes_on_the_results": {"notes": ["The crystal's relaxation began in space group Pnc2 with 12 atoms in the primitive cell, and didn't keep that symmetry.", "Through its 6 O, Mn shares edges with 2 V, and corners with 4 Mn (Mn–O–Mn 124 to 125°) and 4 V. Through its 6 O, V shares edges with 2 Mn, and corners with 4 Mn and 4 V (V–O–V 130 to 131°).", "Another structure of this formula, one from the Materials Project in space group Imma, lies 38 meV per atom below the crystal. That structure has a formation energy of −2.203 eV per atom and 10.6 Å³ per atom, and is listed with 12 atoms in its primitive cell. On its own mesh of k-points, that structure's gap is 1.5 eV in r²SCAN+U (a full calculation may find another magnetic order, and a gap that differs by about 1 eV).", "The gap depends on the magnetic order: on the k-points of the final runs in r²SCAN+U, an order with opposed spins at +17.0 meV per Mn has a gap about 0.5 eV wider than the given order's.", "Occupations of the d shells' natural orbitals, out of 1 for each spin, with U = 1.7 eV on Mn and 1 eV on V: Mn, majority 0.99 × 3, 0.95, 0.48 and minority 0.24, 0.15, 0.08, 0.07, 0.05; V, majority 0.38, 0.36, 0.33, 0.32, 0.31 and minority 0.35, 0.33, 0.26, 0.25, 0.24.", "The electrons with a U may settle in several states, and this is the lowest that a search found in this cell. The orbitals with a U have less symmetry than the starting structure, and the atoms were free to follow.", "The band gap is indirect, from a point near k = (0.43, 0.02, 0.33) to Γ. Both edges of the gap belong to the majority spin. The least direct gap within one spin lies at a point near k = (0.13, 0, −0.13). Here k is in the reciprocal axes of the conventional cell."]}, "run_times": {"relaxation_and_ground_state": ["The learned potential PET-OMat, first guess at the structure, which DFT may not use (12 atoms): 7 s on 4 vCPUs (Intel Xeon).", "r²SCAN+U single point, 15 runs (spin-polarised): from 18 s (12 atoms, 72 k-points) to 37 s (12 atoms, 240 k-points, light settings) on 4 vCPUs (Intel Xeon), summing to 6.1 min.", "r²SCAN+U single point, 46 runs (spin-polarised): from 5 s (12 atoms, 240 k-points, light settings) to 82 s (24 atoms, 168 k-points) on 16 vCPUs, summing to 18 min.", "r²SCAN+U search for the lowest filling of the orbitals, 3 runs (spin-polarised, light settings): from 12 s (12 atoms, 24 k-points) to 29 s (24 atoms, 12 k-points) on 4 vCPUs (Intel Xeon), summing to 54 s.", "r²SCAN+U relaxation, 10 runs (spin-polarised): from 10 s (12 atoms, 150 k-points, 6 steps) to 98 s (24 atoms, 72 k-points, 15 steps) on 16 vCPUs, summing to 7.5 min.", "r²SCAN+U single point with band energies, 3 runs (12 atoms, 300 k-points, spin-polarised): from 22 s (bands at 30 k-points) to 33 s (bands at 289 k-points) on 16 vCPUs (Intel Xeon), summing to 82 s.", "Together these used 7.8 vCPU-hours."]}}